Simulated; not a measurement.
{"material": "amorphous Ti₀.₆Ga₀.₄O₁.₈ on InSb", "family": "amorphous insulators on silicon, germanium and other cubic channels", "design": {"channel": "InSb", "host": "Ti", "guest": "Ga", "share": 0.4, "nitrogen": 0}, "what": "one periodic stack of amorphous Ti₀.₆Ga₀.₄O₁.₈ and InSb(001), with two interfaces", "formula": "Ga28In48Ti42O138Sb40", "method": "A stack is periodic, with two abrupt interfaces on InSb(001), and has no native oxide, interlayer, hydrogen or fixed charge. Both of the channel's faces end in In. The insulator has just enough extra anions to take the electrons of the faces' cut bonds. The insulator was melted and quenched between the faces by the learned potential PET-MAD, with every mass set to 25 u, under restraints that keep the channel whole, its back bonds free of anions, the anions apart and the film unpolarised. Then r²SCAN relaxed it for up to about eight steps at one k-point, with the channel's inner planes held, and lined up the two sides by the potentials at their atoms. The insulator's edges are medians over 6 cells of the glass alone, which PET-MAD quenched and r²SCAN relaxed. They are from PBE0 with 1/ε∞ of exact exchange, in one snapshot of PET-MAD's zero-point and 300 K vibrations. The channel's edges are HSE06's at r²SCAN's lattice, with the valence edge raised as spin–orbit coupling raises r²SCAN's. The code is our DFT code, but for the channel's lattice and spin–orbit shift and the glass's ε∞, which are VASP's.", "check_against_measurements": {"summary": "This method failed its check, against internal photoemission from one group on 12 channels and photoemission from seven groups on silicon. Between channels, a change in the insulator's conduction edge over the channel's valence edge was 0.68 eV off (root mean square), where 0.5 was allowed and predicting no change gives 0.70. A change of insulator was 0.69 eV off for electrons, against 0.64, and 0.87 for holes, against 0.92. Without silica, both were about twice as far off as predicting no change. Against internal photoemission, the conduction edges of insulators other than silica lay 0.5 eV too low on silicon, on average, and 0.5 eV too high on germanium. Barriers for holes were 0.7 eV too high on average, and Al₂O₃'s and HfO₂'s on silicon 0.9 to 2.3 eV too high. Nine of the alloy channels weren't compared, SiGe among them. The channel's gap, which the barrier for electrons subtracts, is unchecked, as are the density, the permittivity and the bonds.", "properties": {}}, "caveats": ["The potential feels no long-range field, and it sets where the ions near the interface end up, and so the interface's dipole. Melting eight pairs again in r²SCAN moved their mean barriers by up to 0.7 eV, and the standard errors leave that out.", "A stack has a gap if r²SCAN gives it over 0.3 eV at its one k-point. The others are averaged in, and the mean is unsound if they are the majority.", "By our own rule, a cell is partly crystallised if its cations' strongest Bragg peak is over half a perfect crystal's. Glassy ones have 0.15 to 0.4 of it, and some lie between.", "The hybrid's gaps of these glasses can miss those of real films by about 2 eV either way. Silica's is 9.9 eV against a measured 8.9 (Afanas'ev and Stesmans, 2000)."], "caution": "Some of these results are doubtful; see the notes after them.", "this_stack": {"electron_barrier_ev": 1.894, "hole_barrier_ev": 3.247, "r2scan_gap_at_one_k_point_ev": 0.91}, "mean_of_all_stacks": {"electron_barrier_ev": 1.999, "hole_barrier_ev": 3.141, "percent_with_a_gap": 100.0}, "partly_crystallised": false, "strongest_bragg_peak_of_the_cations": 0.178, "mean_atom_of_the_channel_faces": {"bonds_to_insulator_anions": 2.312, "bonds_to_insulator_cations": 0.25, "bonds_along_the_face": 0.0, "share_with_under_four_bonds": 0.0}, "largest_force_left_ev_angstrom": 0.199, "quench_ps": 14.4, "structure_from_learned_potential": {"lattice_angstrom": [[13.113, 0.0, 0.0], [0.0, 13.113, 0.0], [0.0, 0.0, 34.678]], "sites_fractional": [["In", 0.9769, 0.0103, 0.4702], ["In", 0.2833, 0.2854, 0.4701], ["In", 0.9891, 0.4652, 0.4743], ["In", 0.1712, 0.7024, 0.4789], ["In", 0.5284, 0.0046, 0.4758], ["In", 0.7383, 0.2916, 0.468], ["In", 0.4915, 0.4964, 0.4561], ["In", 0.7705, 0.7844, 0.4721], ["Sb", 0.1289, 0.3733, 0.4229], ["Sb", 0.3828, 0.1217, 0.431], ["Sb", 0.1162, 0.8753, 0.43], ["Sb", 0.3525, 0.6401, 0.4296], ["Sb", 0.6252, 0.3844, 0.4109], ["Sb", 0.8631, 0.1436, 0.4242], ["Sb", 0.6222, 0.872, 0.4235], ["Sb", 0.8823, 0.6286, 0.4307], ["In", 0.0001, 0.2485, 0.3773], ["In", 0.2517, 0.9989, 0.3816], ["In", 0.9975, 0.7506, 0.3792], ["In", 0.2521, 0.5044, 0.3779], ["In", 0.4935, 0.2416, 0.377], ["In", 0.752, 0.0023, 0.3789], ["In", 0.493, 0.7463, 0.3788], ["In", 0.7654, 0.5172, 0.3771], ["Sb", 0.125, 0.125, 0.3309], ["Sb", 0.375, 0.375, 0.3309], ["Sb", 0.125, 0.625, 0.3309], ["Sb", 0.375, 0.875, 0.3309], ["Sb", 0.625, 0.125, 0.3309], ["Sb", 0.875, 0.375, 0.3309], ["Sb", 0.625, 0.625, 0.3309], ["Sb", 0.875, 0.875, 0.3309], ["In", 0.0, 0.0, 0.2836], ["In", 0.25, 0.25, 0.2836], ["In", 0.0, 0.5, 0.2836], ["In", 0.25, 0.75, 0.2836], ["In", 0.5, 0.0, 0.2836], ["In", 0.75, 0.25, 0.2836], ["In", 0.5, 0.5, 0.2836], ["In", 0.75, 0.75, 0.2836], ["Sb", 0.125, 0.375, 0.2363], ["Sb", 0.375, 0.125, 0.2363], ["Sb", 0.125, 0.875, 0.2363], ["Sb", 0.375, 0.625, 0.2363], ["Sb", 0.625, 0.375, 0.2363], ["Sb", 0.875, 0.125, 0.2363], ["Sb", 0.625, 0.875, 0.2363], ["Sb", 0.875, 0.625, 0.2363], ["In", 0.0, 0.25, 0.1891], ["In", 0.25, 0.0, 0.1891], ["In", 0.0, 0.75, 0.1891], ["In", 0.25, 0.5, 0.1891], ["In", 0.5, 0.25, 0.1891], ["In", 0.75, 0.0, 0.1891], ["In", 0.5, 0.75, 0.1891], ["In", 0.75, 0.5, 0.1891], ["Sb", 0.125, 0.125, 0.1418], ["Sb", 0.375, 0.375, 0.1418], ["Sb", 0.125, 0.625, 0.1418], ["Sb", 0.375, 0.875, 0.1418], ["Sb", 0.625, 0.125, 0.1418], ["Sb", 0.875, 0.375, 0.1418], ["Sb", 0.625, 0.625, 0.1418], ["Sb", 0.875, 0.875, 0.1418], ["In", 0.0032, 0.9981, 0.093], ["In", 0.2503, 0.2479, 0.092], ["In", 0.0012, 0.4978, 0.0927], ["In", 0.2433, 0.7596, 0.0947], ["In", 0.5002, 0.001, 0.091], ["In", 0.7479, 0.2536, 0.0956], ["In", 0.5021, 0.4998, 0.0963], ["In", 0.7451, 0.7546, 0.0918], ["Sb", 0.1372, 0.3841, 0.0468], ["Sb", 0.3765, 0.1321, 0.0376], ["Sb", 0.131, 0.8782, 0.0402], ["Sb", 0.3775, 0.633, 0.0531], ["Sb", 0.6226, 0.3804, 0.0481], ["Sb", 0.8793, 0.1348, 0.0514], ["Sb", 0.6057, 0.861, 0.0441], ["Sb", 0.8713, 0.6221, 0.0453], ["In", 0.9923, 0.2722, 0.0032], ["In", 0.278, 0.9797, 0.9876], ["In", 0.021, 0.7207, 0.9999], ["In", 0.252, 0.5375, 0.9991], ["In", 0.4752, 0.301, 0.996], ["In", 0.7384, 0.0061, 0.0148], ["In", 0.4645, 0.7203, 0.9873], ["In", 0.7241, 0.5164, 0.9969], ["O", 0.96, 0.757, 0.7105], ["O", 0.2739, 0.7994, 0.6138], ["Ti", 0.8426, 0.1621, 0.706], ["O", 0.3205, 0.5462, 0.7174], ["Ti", 0.6769, 0.3646, 0.7638], ["Ga", 0.2992, 0.5652, 0.8333], ["Ti", 0.8215, 0.7182, 0.5591], ["O", 0.2174, 0.035, 0.8107], ["Ga", 0.8682, 0.3395, 0.537], ["O", 0.025, 0.0974, 0.8094], ["O", 0.1708, 0.9195, 0.8752], ["O", 0.5816, 0.5368, 0.5849], ["Ga", 0.7785, 0.3089, 0.6116], ["Ti", 0.2901, 0.4136, 0.7128], ["O", 0.6891, 0.2669, 0.8067], ["O", 0.0046, 0.9625, 0.9236], ["Ga", 0.2247, 0.7349, 0.573], ["Ti", 0.1172, 0.313, 0.5555], ["O", 0.8176, 0.103, 0.8257], ["O", 0.8261, 0.7012, 0.8323], ["O", 0.7749, 0.0462, 0.7026], ["Ti", 0.6935, 0.9449, 0.7246], ["O", 0.7597, 0.4519, 0.7846], ["Ti", 0.2176, 0.5062, 0.6219], ["O", 0.5315, 0.1313, 0.565], ["Ti", 0.0655, 0.4629, 0.705], ["Ga", 0.4459, 0.8781, 0.9215], ["Ga", 0.3834, 0.2595, 0.8601], ["O", 0.2001, 0.2251, 0.7807], ["O", 0.0088, 0.3751, 0.529], ["O", 0.9692, 0.9661, 0.7519], ["O", 0.977, 0.7849, 0.9466], ["Ga", 0.4891, 0.0479, 0.717], ["O", 0.7842, 0.2821, 0.7391], ["Ti", 0.6908, 0.1453, 0.5399], ["O", 0.3046, 0.2499, 0.6998], ["O", 0.4785, 0.349, 0.5694], ["Ga", 0.5267, 0.6198, 0.7909], ["O", 0.0693, 0.1888, 0.5695], ["O", 0.9819, 0.4116, 0.9676], ["Ga", 0.3056, 0.6873, 0.9112], ["O", 0.0715, 0.5831, 0.7298], ["O", 0.7882, 0.059, 0.5638], ["O", 0.0425, 0.1699, 0.9621], ["O", 0.1821, 0.4429, 0.6705], ["Ga", 0.675, 0.6398, 0.6464], ["Ti", 0.6183, 0.2645, 0.8566], ["O", 0.6717, 0.2325, 0.5923], ["O", 0.8355, 0.5012, 0.8555], ["O", 0.861, 0.9114, 0.4851], ["O", 0.3153, 0.8748, 0.7976], ["O", 0.1616, 0.6116, 0.5808], ["Ti", 0.047, 0.6935, 0.672], ["O", 0.643, 0.3889, 0.8734], ["O", 0.7728, 0.4749, 0.9388], ["O", 0.0187, 0.9485, 0.6755], ["Ti", 0.6999, 0.2122, 0.9486], ["O", 0.2474, 0.7044, 0.7524], ["O", 0.3549, 0.3272, 0.9048], ["O", 0.3638, 0.1175, 0.8474], ["O", 0.5329, 0.7249, 0.8404], ["Ga", 0.4334, 0.3945, 0.7971], ["Ga", 0.0408, 0.8707, 0.7208], ["O", 0.0681, 0.7187, 0.7992], ["Ti", 0.6767, 0.5136, 0.5463], ["O", 0.1999, 0.038, 0.9361], ["O", 0.633, 0.6337, 0.9779], ["O", 0.4242, 0.2003, 0.6349], ["Ti", 0.348, 0.017, 0.8026], ["Ga", 0.8343, 0.9427, 0.5374], ["O", 0.9528, 0.5279, 0.5868], ["Ti", 0.3798, 0.6674, 0.7325], ["O", 0.8434, 0.4058, 0.4882], ["Ti", 0.0403, 0.1996, 0.8433], ["Ga", 0.8256, 0.7103, 0.7159], ["Ti", 0.1998, 0.3546, 0.7962], ["O", 0.7454, 0.6205, 0.5287], ["Ga", 0.8722, 0.3738, 0.9383], ["O", 0.5676, 0.9763, 0.7554], ["O", 0.5618, 0.9631, 0.9058], ["O", 0.1469, 0.0811, 0.7266], ["O", 0.1853, 0.7531, 0.923], ["Ga", 0.2611, 0.1658, 0.7383], ["Ti", 0.4082, 0.795, 0.83], ["O", 0.5449, 0.4085, 0.7631], ["O", 0.2831, 0.7076, 0.83], ["O", 0.3762, 0.7447, 0.6901], ["O", 0.6166, 0.762, 0.6414], ["Ti", 0.9728, 0.4352, 0.8574], ["O", 0.23, 0.7748, 0.5253], ["O", 0.7244, 0.2007, 0.8932], ["Ga", 0.074, 0.4981, 0.9429], ["O", 0.9943, 0.562, 0.6619], ["O", 0.6576, 0.0543, 0.5043], ["O", 0.9222, 0.898, 0.8221], ["O", 0.1368, 0.887, 0.7617], ["Ti", 0.6463, 0.8926, 0.6404], ["Ga", 0.6878, 0.9149, 0.893], ["O", 0.8232, 0.2669, 0.9667], ["O", 0.846, 0.6369, 0.7594], ["O", 0.1456, 0.8011, 0.6888], ["O", 0.3299, 0.376, 0.7612], ["O", 0.7896, 0.6214, 0.6771], ["O", 0.7479, 0.8171, 0.5323], ["O", 0.4672, 0.9396, 0.8292], ["O", 0.681, 0.0937, 0.9706], ["Ga", 0.0397, 0.5943, 0.5529], ["Ga", 0.4455, 0.2592, 0.6852], ["O", 0.9338, 0.407, 0.7067], ["O", 0.3124, 0.5567, 0.8865], ["O", 0.2054, 0.4454, 0.9469], ["O", 0.75, 0.8097, 0.9219], ["O", 0.0937, 0.3369, 0.8355], ["O", 0.9214, 0.2812, 0.8202], ["O", 0.514, 0.5985, 0.7365], ["O", 0.4388, 0.7291, 0.7791], ["Ti", 0.8811, 0.5523, 0.6288], ["O", 0.7895, 0.9008, 0.6425], ["O", 0.1861, 0.6389, 0.6535], ["Ga", 0.0816, 0.5816, 0.7828], ["O", 0.8887, 0.8597, 0.5782], ["O", 0.1917, 0.5149, 0.8048], ["O", 0.3693, 0.0801, 0.7566], ["Ti", 0.8786, 0.0025, 0.7892], ["O", 0.3822, 0.0265, 0.6821], ["O", 0.3753, 0.9959, 0.9012], ["Ti", 0.8291, 0.5661, 0.802], ["Ti", 0.6732, 0.7139, 0.8436], ["O", 0.381, 0.8684, 0.9693], ["O", 0.5806, 0.9397, 0.5986], ["Ga", 0.8261, 0.1115, 0.8786], ["Ti", 0.8799, 0.8877, 0.9386], ["O", 0.1479, 0.1451, 0.8782], ["Ga", 0.5436, 0.4823, 0.7087], ["Ti", 0.0633, 0.0943, 0.9226], ["O", 0.7473, 0.9623, 0.7775], ["Ti", 0.0871, 0.8337, 0.9074], ["O", 0.2156, 0.2897, 0.5226], ["O", 0.7374, 0.8183, 0.7189], ["Ti", 0.9507, 0.7672, 0.8278], ["O", 0.8029, 0.2196, 0.5173], ["O", 0.5939, 0.9584, 0.6844], ["O", 0.3803, 0.7895, 0.8854], ["O", 0.5846, 0.4738, 0.5082], ["O", 0.1069, 0.5994, 0.9782], ["O", 0.8794, 0.1331, 0.7583], ["O", 0.6041, 0.0787, 0.8388], ["O", 0.8505, 0.9231, 0.9842], ["O", 0.5319, 0.1797, 0.7114], ["O", 0.5963, 0.2934, 0.9583], ["Ti", 0.5003, 0.4718, 0.6196], ["Ti", 0.3331, 0.4451, 0.9269], ["Ti", 0.8251, 0.2215, 0.7944], ["O", 0.1654, 0.4067, 0.5925], ["O", 0.1469, 0.3963, 0.7405], ["O", 0.9606, 0.1466, 0.8852], ["O", 0.9692, 0.5229, 0.8067], ["O", 0.9695, 0.1608, 0.6852], ["Ga", 0.5157, 0.3472, 0.5183], ["O", 0.4556, 0.9537, 0.5243], ["O", 0.6121, 0.255, 0.5067], ["Ga", 0.6579, 0.706, 0.9348], ["O", 0.5666, 0.5498, 0.6589], ["O", 0.0879, 0.5762, 0.5026], ["Ti", 0.4786, 0.0019, 0.5709], ["Ti", 0.5303, 0.248, 0.5994], ["O", 0.8883, 0.2584, 0.5844], ["O", 0.9213, 0.3464, 0.891], ["Ti", 0.0761, 0.0745, 0.6776], ["O", 0.6787, 0.4297, 0.7113], ["O", 0.3513, 0.6266, 0.9561], ["O", 0.5356, 0.7721, 0.937], ["O", 0.3093, 0.3574, 0.8308], ["O", 0.3959, 0.4257, 0.9737], ["Ti", 0.3284, 0.0885, 0.6419], ["Ti", 0.9202, 0.8999, 0.6268], ["Ti", 0.8038, 0.3811, 0.6927], ["O", 0.3608, 0.0185, 0.5992], ["O", 0.9624, 0.0339, 0.6131], ["Ti", 0.2443, 0.0314, 0.8838], ["O", 0.7915, 0.2585, 0.6662], ["O", 0.4947, 0.2966, 0.8288], ["O", 0.0401, 0.5115, 0.8918], ["Ti", 0.2566, 0.7554, 0.6627], ["O", 0.434, 0.4, 0.6915], ["Ti", 0.2049, 0.7819, 0.789], ["O", 0.7605, 0.4104, 0.5639], ["O", 0.78, 0.6418, 0.6047], ["O", 0.4291, 0.5312, 0.813], ["O", 0.0108, 0.7643, 0.8734], ["O", 0.9622, 0.0382, 0.53], ["Ti", 0.4951, 0.0619, 0.8726], ["Ga", 0.6152, 0.966, 0.8071], ["O", 0.6646, 0.6212, 0.8043], ["Ti", 0.9467, 0.1208, 0.5729], ["O", 0.9442, 0.6936, 0.5406], ["O", 0.5572, 0.3526, 0.6362], ["Ga", 0.7276, 0.4936, 0.8885], ["O", 0.4127, 0.3739, 0.4837], ["O", 0.8084, 0.4335, 0.6398], ["O", 0.6751, 0.6292, 0.8887], ["O", 0.3558, 0.5014, 0.6185], ["O", 0.8047, 0.9879, 0.9016], ["Ga", 0.1066, 0.0239, 0.7753], ["O", 0.9885, 0.7636, 0.6345], ["O", 0.187, 0.0979, 0.6476], ["O", 0.6761, 0.8639, 0.8425], ["O", 0.5147, 0.1915, 0.889]]}, "structure_after_r2scan": {"lattice_angstrom": [[13.113, 0.0, 0.0], [0.0, 13.113, 0.0], [0.0, 0.0, 34.678]], "sites_fractional": [["In", 0.9778, 0.0003, 0.4712], ["In", 0.2837, 0.277, 0.4708], ["In", 0.9902, 0.4552, 0.4759], ["In", 0.1731, 0.6919, 0.4797], ["In", 0.5279, 0.9972, 0.4769], ["In", 0.7413, 0.2803, 0.4697], ["In", 0.4905, 0.487, 0.4583], ["In", 0.7726, 0.7751, 0.4731], ["Sb", 0.1299, 0.3669, 0.4239], ["Sb", 0.3845, 0.1163, 0.4317], ["Sb", 0.1173, 0.8675, 0.4317], ["Sb", 0.354, 0.633, 0.4313], ["Sb", 0.6269, 0.3794, 0.4131], ["Sb", 0.8655, 0.1365, 0.4252], ["Sb", 0.6244, 0.8659, 0.4248], ["Sb", 0.8833, 0.6214, 0.432], ["In", 0.9981, 0.2458, 0.3773], ["In", 0.25, 0.9957, 0.3822], ["In", 0.9957, 0.7483, 0.3798], ["In", 0.2502, 0.5016, 0.3784], ["In", 0.4928, 0.2406, 0.3774], ["In", 0.75, 0.9993, 0.379], ["In", 0.4926, 0.745, 0.3791], ["In", 0.7628, 0.5145, 0.3773], ["Sb", 0.125, 0.125, 0.3309], ["Sb", 0.375, 0.375, 0.3309], ["Sb", 0.125, 0.625, 0.3309], ["Sb", 0.375, 0.875, 0.3309], ["Sb", 0.625, 0.125, 0.3309], ["Sb", 0.875, 0.375, 0.3309], ["Sb", 0.625, 0.625, 0.3309], ["Sb", 0.875, 0.875, 0.3309], ["In", 0.0, 0.0, 0.2836], ["In", 0.25, 0.25, 0.2836], ["In", 0.0, 0.5, 0.2836], ["In", 0.25, 0.75, 0.2836], ["In", 0.5, 0.0, 0.2836], ["In", 0.75, 0.25, 0.2836], ["In", 0.5, 0.5, 0.2836], ["In", 0.75, 0.75, 0.2836], ["Sb", 0.125, 0.375, 0.2363], ["Sb", 0.375, 0.125, 0.2363], ["Sb", 0.125, 0.875, 0.2363], ["Sb", 0.375, 0.625, 0.2363], ["Sb", 0.625, 0.375, 0.2363], ["Sb", 0.875, 0.125, 0.2363], ["Sb", 0.625, 0.875, 0.2363], ["Sb", 0.875, 0.625, 0.2363], ["In", 0.0, 0.25, 0.1891], ["In", 0.25, 0.0, 0.1891], ["In", 0.0, 0.75, 0.1891], ["In", 0.25, 0.5, 0.1891], ["In", 0.5, 0.25, 0.1891], ["In", 0.75, 0.0, 0.1891], ["In", 0.5, 0.75, 0.1891], ["In", 0.75, 0.5, 0.1891], ["Sb", 0.125, 0.125, 0.1418], ["Sb", 0.375, 0.375, 0.1418], ["Sb", 0.125, 0.625, 0.1418], ["Sb", 0.375, 0.875, 0.1418], ["Sb", 0.625, 0.125, 0.1418], ["Sb", 0.875, 0.375, 0.1418], ["Sb", 0.625, 0.625, 0.1418], ["Sb", 0.875, 0.875, 0.1418], ["In", 0.0024, 0.9983, 0.0928], ["In", 0.2543, 0.2438, 0.0927], ["In", 0.0039, 0.4953, 0.0932], ["In", 0.2423, 0.76, 0.0947], ["In", 0.5013, 0.9999, 0.0909], ["In", 0.7488, 0.2519, 0.0958], ["In", 0.5033, 0.4989, 0.0968], ["In", 0.746, 0.7532, 0.0924], ["Sb", 0.1455, 0.3838, 0.0472], ["Sb", 0.3761, 0.1286, 0.0374], ["Sb", 0.1279, 0.8746, 0.0391], ["Sb", 0.3745, 0.6291, 0.0546], ["Sb", 0.6221, 0.3776, 0.0482], ["Sb", 0.8793, 0.1348, 0.0499], ["Sb", 0.6066, 0.8584, 0.0436], ["Sb", 0.8731, 0.6192, 0.046], ["In", 0.0085, 0.2629, 0.0052], ["In", 0.274, 0.9785, 0.9882], ["In", 0.0221, 0.7131, 0.9994], ["In", 0.2569, 0.5341, 0.9972], ["In", 0.4733, 0.2971, 0.9969], ["In", 0.741, 0.0026, 0.0142], ["In", 0.4566, 0.7284, 0.9909], ["In", 0.7278, 0.5131, 0.9993], ["O", 0.9698, 0.7395, 0.7102], ["O", 0.2806, 0.7811, 0.6156], ["Ti", 0.8495, 0.1484, 0.7069], ["O", 0.3275, 0.5281, 0.7224], ["Ti", 0.6863, 0.3568, 0.7645], ["Ga", 0.3037, 0.5488, 0.8352], ["Ti", 0.8261, 0.7042, 0.5625], ["O", 0.2259, 0.0178, 0.8187], ["Ga", 0.8727, 0.3255, 0.5388], ["O", 0.0251, 0.0708, 0.8095], ["O", 0.1686, 0.9033, 0.8774], ["O", 0.5869, 0.5205, 0.5873], ["Ga", 0.7804, 0.2957, 0.6125], ["Ti", 0.2942, 0.3969, 0.7158], ["O", 0.7001, 0.2687, 0.8095], ["O", 0.0055, 0.9521, 0.9229], ["Ga", 0.225, 0.7192, 0.5754], ["Ti", 0.1209, 0.2982, 0.5571], ["O", 0.8195, 0.0919, 0.826], ["O", 0.8222, 0.6884, 0.8416], ["O", 0.7794, 0.0347, 0.7035], ["Ti", 0.7029, 0.9296, 0.7263], ["O", 0.7718, 0.4557, 0.7773], ["Ti", 0.2229, 0.4894, 0.6241], ["O", 0.5343, 0.1156, 0.5675], ["Ti", 0.0714, 0.4446, 0.7077], ["Ga", 0.4451, 0.8706, 0.9216], ["Ga", 0.389, 0.2471, 0.8619], ["O", 0.1961, 0.2085, 0.787], ["O", 0.0136, 0.3619, 0.5312], ["O", 0.9523, 0.9353, 0.7497], ["O", 0.9751, 0.7737, 0.9455], ["Ga", 0.5, 0.0271, 0.7157], ["O", 0.7874, 0.2677, 0.7407], ["Ti", 0.6934, 0.1327, 0.5414], ["O", 0.3072, 0.2369, 0.7041], ["O", 0.4812, 0.3327, 0.5712], ["Ga", 0.5324, 0.6099, 0.7937], ["O", 0.072, 0.1746, 0.5711], ["O", 0.9802, 0.3938, 0.9684], ["Ga", 0.3063, 0.6747, 0.9116], ["O", 0.0714, 0.561, 0.7338], ["O", 0.7903, 0.0452, 0.565], ["O", 0.0417, 0.1578, 0.962], ["O", 0.1901, 0.4276, 0.6737], ["Ga", 0.6859, 0.6256, 0.6538], ["Ti", 0.6241, 0.261, 0.8582], ["O", 0.6736, 0.2175, 0.5947], ["O", 0.8275, 0.4882, 0.8557], ["O", 0.8603, 0.9032, 0.4859], ["O", 0.3171, 0.8602, 0.7994], ["O", 0.1654, 0.594, 0.5835], ["Ti", 0.0548, 0.6813, 0.6712], ["O", 0.6415, 0.3836, 0.8772], ["O", 0.7758, 0.4676, 0.9416], ["O", 0.0282, 0.9367, 0.6768], ["Ti", 0.6905, 0.199, 0.9474], ["O", 0.2532, 0.6936, 0.7522], ["O", 0.3495, 0.2985, 0.9083], ["O", 0.3774, 0.1096, 0.8449], ["O", 0.5337, 0.708, 0.841], ["Ga", 0.4395, 0.3827, 0.7981], ["Ga", 0.0457, 0.856, 0.7218], ["O", 0.0754, 0.7029, 0.7998], ["Ti", 0.6787, 0.4958, 0.5483], ["O", 0.2021, 0.0318, 0.9353], ["O", 0.6376, 0.6313, 0.9821], ["O", 0.4264, 0.1836, 0.638], ["Ti", 0.3581, 0.0012, 0.8047], ["Ga", 0.838, 0.9297, 0.5386], ["O", 0.957, 0.5108, 0.5881], ["Ti", 0.387, 0.6519, 0.7344], ["O", 0.8463, 0.3944, 0.4909], ["Ti", 0.0483, 0.1831, 0.8421], ["Ga", 0.8385, 0.6966, 0.7232], ["Ti", 0.2039, 0.3427, 0.8002], ["O", 0.7497, 0.6047, 0.5347], ["Ga", 0.8671, 0.3582, 0.9403], ["O", 0.5718, 0.958, 0.7556], ["O", 0.562, 0.9542, 0.9063], ["O", 0.1514, 0.0678, 0.7315], ["O", 0.1783, 0.7283, 0.9188], ["Ga", 0.2626, 0.1573, 0.7435], ["Ti", 0.4114, 0.781, 0.8312], ["O", 0.5525, 0.3939, 0.7649], ["O", 0.2873, 0.6905, 0.8303], ["O", 0.3859, 0.7246, 0.6908], ["O", 0.6243, 0.7453, 0.6456], ["Ti", 0.9721, 0.4174, 0.859], ["O", 0.2222, 0.7617, 0.5282], ["O", 0.7255, 0.1912, 0.8921], ["Ga", 0.0703, 0.4844, 0.9448], ["O", 0.0027, 0.5489, 0.6632], ["O", 0.6576, 0.0428, 0.506], ["O", 0.9163, 0.8799, 0.8223], ["O", 0.1351, 0.8752, 0.7644], ["Ti", 0.653, 0.8759, 0.6417], ["Ga", 0.6892, 0.9082, 0.8946], ["O", 0.8108, 0.2518, 0.9658], ["O", 0.8718, 0.6617, 0.7737], ["O", 0.1533, 0.7876, 0.6897], ["O", 0.3323, 0.3557, 0.7654], ["O", 0.7948, 0.6023, 0.6869], ["O", 0.7541, 0.8014, 0.5337], ["O", 0.4734, 0.9242, 0.829], ["O", 0.6734, 0.0797, 0.9693], ["Ga", 0.0446, 0.5787, 0.5544], ["Ga", 0.4481, 0.2421, 0.6881], ["O", 0.9402, 0.3885, 0.7078], ["O", 0.3188, 0.5411, 0.8886], ["O", 0.202, 0.4329, 0.9466], ["O", 0.7485, 0.8049, 0.9247], ["O", 0.0954, 0.3238, 0.8392], ["O", 0.9297, 0.2657, 0.8192], ["O", 0.5219, 0.5839, 0.7391], ["O", 0.4432, 0.7174, 0.7797], ["Ti", 0.8899, 0.5366, 0.6304], ["O", 0.7954, 0.8852, 0.6449], ["O", 0.1941, 0.6224, 0.6561], ["Ga", 0.0812, 0.5659, 0.7864], ["O", 0.8923, 0.8471, 0.5796], ["O", 0.1932, 0.4991, 0.8075], ["O", 0.3668, 0.066, 0.7594], ["Ti", 0.8865, 0.9872, 0.789], ["O", 0.3882, 0.0064, 0.6838], ["O", 0.3757, 0.9831, 0.8975], ["Ti", 0.8271, 0.5564, 0.8069], ["Ti", 0.6775, 0.704, 0.8479], ["O", 0.3784, 0.8698, 0.9693], ["O", 0.5867, 0.9208, 0.5996], ["Ga", 0.8298, 0.1042, 0.8785], ["Ti", 0.881, 0.8815, 0.939], ["O", 0.1499, 0.1321, 0.8769], ["Ga", 0.5478, 0.4671, 0.7109], ["Ti", 0.0661, 0.0822, 0.9226], ["O", 0.7488, 0.9535, 0.7789], ["Ti", 0.081, 0.8124, 0.9055], ["O", 0.2184, 0.2751, 0.524], ["O", 0.747, 0.8031, 0.722], ["Ti", 0.9435, 0.7486, 0.8234], ["O", 0.8067, 0.206, 0.5192], ["O", 0.6024, 0.9434, 0.6853], ["O", 0.381, 0.7773, 0.8861], ["O", 0.5858, 0.4614, 0.51], ["O", 0.1037, 0.5868, 0.9794], ["O", 0.8875, 0.1202, 0.7587], ["O", 0.6073, 0.066, 0.8385], ["O", 0.8559, 0.9182, 0.9848], ["O", 0.5349, 0.1611, 0.7135], ["O", 0.5888, 0.2825, 0.9578], ["Ti", 0.506, 0.4578, 0.6221], ["Ti", 0.3275, 0.4227, 0.9258], ["Ti", 0.8302, 0.207, 0.7948], ["O", 0.1705, 0.389, 0.5954], ["O", 0.1531, 0.3771, 0.743], ["O", 0.9655, 0.1379, 0.8838], ["O", 0.9686, 0.5093, 0.8108], ["O", 0.9777, 0.1469, 0.6864], ["Ga", 0.5175, 0.3345, 0.5198], ["O", 0.46, 0.94, 0.5258], ["O", 0.6164, 0.244, 0.5093], ["Ga", 0.6563, 0.7024, 0.9389], ["O", 0.5737, 0.5347, 0.6617], ["O", 0.0904, 0.5641, 0.504], ["Ti", 0.4842, 0.985, 0.5725], ["Ti", 0.5322, 0.2325, 0.6014], ["O", 0.8913, 0.2445, 0.5865], ["O", 0.9081, 0.3342, 0.8913], ["Ti", 0.0854, 0.0611, 0.6817], ["O", 0.6798, 0.4081, 0.7107], ["O", 0.3462, 0.6343, 0.9596], ["O", 0.5333, 0.7672, 0.9399], ["O", 0.3115, 0.3487, 0.8351], ["O", 0.3924, 0.4206, 0.9721], ["Ti", 0.3347, 0.0694, 0.6436], ["Ti", 0.9255, 0.8874, 0.6277], ["Ti", 0.8089, 0.367, 0.6935], ["O", 0.3665, 0.9993, 0.6011], ["O", 0.962, 0.0197, 0.6138], ["Ti", 0.2432, 0.0147, 0.8817], ["O", 0.7969, 0.2448, 0.6674], ["O", 0.4991, 0.2891, 0.8309], ["O", 0.0353, 0.494, 0.8936], ["Ti", 0.2651, 0.7387, 0.6647], ["O", 0.438, 0.3831, 0.6951], ["Ti", 0.2087, 0.7648, 0.7901], ["O", 0.7634, 0.3938, 0.5663], ["O", 0.7914, 0.6329, 0.6116], ["O", 0.4325, 0.5186, 0.8137], ["O", 0.0086, 0.7493, 0.869], ["O", 0.9652, 0.0246, 0.5313], ["Ti", 0.5008, 0.0534, 0.8724], ["Ga", 0.6198, 0.9524, 0.8074], ["O", 0.6711, 0.6083, 0.808], ["Ti", 0.9483, 0.1078, 0.5739], ["O", 0.9488, 0.6796, 0.5442], ["O", 0.5583, 0.3371, 0.6384], ["Ga", 0.7266, 0.4883, 0.8924], ["O", 0.4136, 0.3634, 0.4857], ["O", 0.8121, 0.4205, 0.6414], ["O", 0.672, 0.6217, 0.8933], ["O", 0.3608, 0.4862, 0.6211], ["O", 0.8064, 0.9818, 0.9022], ["Ga", 0.1242, 0.0091, 0.7808], ["O", 0.9988, 0.7518, 0.6337], ["O", 0.1944, 0.0834, 0.6509], ["O", 0.6757, 0.8516, 0.8448], ["O", 0.5219, 0.1819, 0.8898]]}, "definitions": "The barrier for holes is the channel's valence edge less the insulator's, and that for electrons is the insulator's conduction edge less the channel's. By our own rule, the glass's valence edge passes over one filled level for every 20 anions, which in oxides usually puts it 0.2 to 0.7 eV under the highest, and with nitrogen can put it further. Its conduction edge passes over up to as many empty levels that are spread over fewer than ten atoms.", "notes_on_the_results": {"caveats": ["The channel has next to no gap in this calculation, and any that the real one has would lower the barrier for electrons."]}, "run_times": ["r²SCAN and HSE06 on the channel's crystal in our DFT code (8 atoms): 59 s on 16 vCPUs (AMD EPYC).", "melt, quench and vibrations of the glass with PET-MAD, 6 runs (112 atoms): 2,426 to 2,593 s each on 4 vCPUs (AMD EPYC).", "r²SCAN relaxation of the glass in our DFT code, 6 runs (112 atoms): 169 to 519 s each on 16 vCPUs (AMD EPYC).", "levels of the glass in our DFT code, once with HSE06 and twice with dielectric-dependent PBE0, 6 runs (112 atoms): 354 to 638 s each on 16 vCPUs (AMD EPYC).", "melt and quench of the insulator on the channel with PET-MAD, 10 runs (296 atoms): 779 to 1,493 s each on 16 vCPUs (Intel Xeon).", "r²SCAN relaxation of the stack in our DFT code, 10 runs (296 atoms): 512 to 1,084 s each on 16 vCPUs (AMD EPYC, Intel Xeon)."]}